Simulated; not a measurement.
{"material": "amorphous SiO₂/largely crystalline HfO₂ with an oxide layer of 50% In and 50% Sr", "family": "dipole layers between amorphous silica and largely crystalline hafnia", "design": {"dopant": "Sr", "codopant": "In", "share": 50}, "added_cations_1e14_per_cm2": {"In": 3.63, "Sr": 3.63}, "method": "Learned potentials made this structure. NEP89 quenched the two films, and PET-MAD relaxed them, and then, with every mass set to 25 u, melted the middle of the stack at 5000 K, held it at 3200 K for 4.5 ps, cooled it to 1400 K in 9 ps and then to 100 K, and relaxed it. r²SCAN at 500 eV (PAW, Γ point, dipole correction) then relaxed it for up to 12 steps, towards 0.12 eV/Å. Atoms tagged 0 stayed where the potentials put them, and those tagged 2 moved as one body. The undoped stacks' and crystalline oxides' values were calculated beforehand in the DFT code, with the same PAW files. A threshold shift is the vacuum step of a blank, which is the same stack with a layer of HfO₂, less this stack's.", "check_against_measurements": "This method missed its check: for six elements, differences between mean shifts were 0.32 V off, where 0.25 was allowed and predicting no change gives 0.44. That supports a large change's direction, and not its size. The other quantities are unchecked. No measured shift was compared for In. Measured with Sr alone, in other stacks: the most negative of five caps of unknown dose (Kirsch et al., Applied Physics Letters, 2008), whose shifts were 0.25 to 0.6 V in size (Sivasubramani et al., VLSI Symposium 2007).", "limits": "There is no silicon channel, gate metal or fixed charge, and the layer was put at the interface by hand. The potentials have no explicit long-range electrostatics. PET-MAD's energies favour large dipoles more than r²SCAN's do, so it probably exaggerates differences between layers. The slab's free faces can set its gap. The melt's height is fixed by an assumed volume for each oxide, which the added thickness mostly repeats.", "note": "This is one small glass. Its step scatters from glass to glass by 0.6 to 1.2 V, depending on the layer, so only the mean of many is a prediction. A state's shares are as the DFT code divides it among the atoms, and another division would give other shares.", "zero_of_the_shifts": "The blank only adds HfO₂ to HfO₂, which should shift nothing, yet its vacuum step lies 0.26 ± 0.05 V from that of the stack with no layer, for an unknown cause. So the zero of these shifts is unsure by about that much, and those from the blank were mostly more negative than the measured ones.", "threshold_shift_of_all_cells_V": {"mean": -0.814, "standard_error": 0.07, "cells": 127, "mean_from_the_stack_with_no_layer": -0.549}, "r2SCAN": {"vacuum_step_hafnia_less_silica_eV": -0.952, "slab_gap_eV": 3.782, "highest_filled_state_shares": {"Si": 0.0, "O": 0.94, "Hf": 0.03, "Sr": 0.0, "In": 0.02}, "lowest_empty_state_shares": {"Si": 0.05, "O": 0.58, "Hf": 0.07, "Sr": 0.04, "In": 0.25}, "threshold_shift_V": -0.528, "largest_force_left_eV_per_angstrom": 0.062, "dopants": {"In": {"effective_coordination_number": 4.93, "oxygen_bond_angstrom": 2.133, "share_of_its_oxygens_on_Si": 0.44, "share_of_its_oxygens_on_Hf": 0.56}, "Sr": {"effective_coordination_number": 5.38, "oxygen_bond_angstrom": 2.561, "share_of_its_oxygens_on_Si": 0.5, "share_of_its_oxygens_on_Hf": 0.6}}, "Si_O_Si_bridges": 42, "oxygens_on_one_Si": 12, "O_O_bonds": 0}, "structure_from_the_learned_potentials": {"cell_angstrom": [10.5, 10.5, 29.0], "elements": "Si O Si O O O O O O Si O O Si O O O Si O O O Si O O O Si O O O O O Si O Si Si Si Si Si Si O O O O O Si Si O O O Si O O Si O Si Si O O Si O Si O O O O Si O O O O O Si O O Hf O O O O O O O O Hf Hf O Hf O O Hf O O O O O O O O O Hf Hf Hf Hf Hf Hf Hf O Hf O O O O O Hf Hf Hf Hf O O O Hf O O O Hf O O O Hf O O O O O Hf Hf O O O O Hf O Hf O O O O Sr In In Sr O Sr O O O O O O Sr In In O", "tags": "001010011000010001111111000001010000111000110110110101100110010001101110211221221112112121212112221212111221111211212211222211222212122112121221111111111111111111", "positions_angstrom": [[4.132, 8.754, 5.847], [2.688, 8.373, 5.145], [1.153, 9.096, 15.248], [7.721, 10.191, 6.208], [10.427, 9.244, 14.214], [3.812, 10.216, 6.455], [1.936, 1.716, 5.965], [4.789, 4.47, 10.559], [3.236, 10.306, 10.476], [5.612, 3.394, 6.559], [0.353, 2.418, 8.055], [10.269, 0.332, 6.561], [8.254, 7.881, 8.382], [9.527, 3.078, 10.187], [8.756, 3.938, 7.817], [3.432, 5.638, 8.265], [9.342, 2.672, 8.648], [4.732, 1.93, 10.139], [5.305, 8.641, 11.16], [6.867, 2.658, 13.72], [3.696, 8.789, 10.811], [7.016, 3.023, 10.502], [8.464, 4.149, 12.468], [1.61, 6.49, 10.173], [0.407, 1.832, 6.517], [3.043, 1.366, 8.235], [9.001, 9.326, 8.365], [4.945, 4.82, 6.135], [0.233, 7.231, 5.466], [4.816, 10.176, 13.465], [9.237, 6.753, 5.905], [3.594, 7.944, 9.456], [8.638, 3.799, 6.19], [2.546, 6.866, 8.89], [3.883, 5.871, 6.71], [1.753, 7.31, 5.992], [1.825, 6.774, 11.795], [8.268, 0.006, 12.06], [5.373, 10.134, 9.029], [9.83, 2.774, 5.69], [2.514, 5.866, 5.815], [5.71, 3.415, 8.163], [2.434, 5.531, 12.592], [4.007, 9.566, 14.722], [7.04, 8.724, 5.989], [7.664, 10.313, 13.544], [0.828, 9.746, 16.712], [8.46, 1.379, 8.171], [5.554, 3.291, 9.803], [8.807, 1.555, 12.072], [4.424, 7.41, 6.735], [9.797, 8.293, 13.033], [5.634, 8.903, 5.185], [7.254, 4.272, 13.644], [8.394, 2.981, 11.336], [9.16, 6.843, 7.528], [8.917, 5.226, 5.477], [4.076, 0.685, 9.392], [9.393, 9.345, 11.846], [3.354, 1.25, 6.666], [6.888, 8.104, 7.51], [0.413, 7.209, 12.485], [7.098, 3.296, 5.894], [4.581, 2.198, 6.155], [8.854, 0.055, 7.321], [4.31, 7.973, 14.942], [7.217, 10.399, 10.842], [1.863, 7.658, 7.612], [8.64, 7.403, 13.673], [7.424, 7.987, 9.822], [6.36, 9.277, 10.059], [8.114, 7.74, 5.242], [9.178, 1.563, 23.801], [7.275, 1.579, 18.049], [2.667, 5.03, 20.162], [6.369, 1.56, 23.851], [9.179, 5.065, 23.798], [8.002, 8.648, 20.191], [1.439, 3.311, 22.039], [3.934, 8.561, 23.802], [2.722, 8.567, 20.239], [10.299, 5.365, 19.22], [3.261, 6.674, 16.191], [10.473, 10.31, 23.427], [8.002, 5.026, 20.238], [3.109, 3.488, 15.686], [3.929, 1.568, 23.797], [7.875, 4.755, 15.03], [7.806, 1.562, 22.328], [5.287, 5.261, 19.731], [3.97, 6.81, 21.842], [2.421, 9.852, 14.612], [9.185, 8.563, 23.801], [3.676, 2.88, 13.809], [3.31, 9.8, 18.134], [3.926, 5.065, 23.802], [6.368, 5.061, 23.852], [3.964, 3.318, 21.842], [4.302, 3.518, 19.726], [5.223, 6.812, 23.428], [9.363, 10.128, 19.738], [2.558, 5.063, 22.326], [4.087, 6.773, 19.549], [8.812, 6.813, 19.536], [1.559, 8.861, 18.549], [6.689, 3.312, 22.038], [10.476, 6.812, 23.423], [7.926, 6.799, 17.837], [5.332, 8.3, 19.762], [3.335, 3.842, 17.962], [8.333, 1.567, 20.1], [9.215, 3.31, 21.844], [1.552, 4.782, 18.394], [9.26, 3.547, 19.642], [7.806, 5.062, 22.327], [4.36, 10.016, 19.851], [9.218, 10.31, 21.844], [1.119, 5.062, 23.849], [1.466, 7.532, 15.51], [0.404, 1.302, 17.294], [1.119, 1.561, 23.855], [6.375, 8.563, 23.853], [6.692, 10.311, 22.036], [5.218, 3.312, 23.425], [8.898, 0.253, 17.903], [8.348, 3.288, 17.936], [6.694, 6.813, 22.041], [5.226, 10.31, 23.426], [1.442, 10.312, 22.039], [3.969, 10.308, 21.845], [4.138, 5.18, 15.358], [9.219, 6.813, 21.841], [4.68, 10.368, 15.964], [2.561, 8.563, 22.328], [2.555, 1.562, 22.328], [3.565, 1.526, 19.867], [2.203, 1.798, 16.587], [1.445, 6.814, 22.034], [5.826, 0.226, 18.636], [10.469, 3.31, 23.428], [0.512, 2.958, 18.601], [7.81, 8.562, 22.329], [1.126, 8.56, 23.851], [4.738, 6.863, 17.54], [2.823, 8.081, 11.958], [10.298, 8.257, 19.261], [6.284, 7.752, 13.3], [4.172, 4.414, 12.511], [8.447, 1.407, 14.664], [10.056, 5.735, 14.93], [0.739, 0.178, 19.156], [6.424, 4.866, 17.226], [7.034, 1.154, 16.114], [6.033, 5.21, 13.125], [4.836, 2.632, 16.212], [5.825, 2.826, 18.716], [10.102, 1.911, 15.614], [1.615, 4.909, 16.318], [6.426, 8.664, 17.483], [4.033, 1.202, 17.523], [5.359, 1.46, 14.518], [2.265, 6.85, 18.162]]}, "structure_after_r2SCAN": {"cell_angstrom": [10.5, 10.5, 29.0], "elements": "Si O Si O O O O O O Si O O Si O O O Si O O O Si O O O Si O O O O O Si O Si Si Si Si Si Si O O O O O Si Si O O O Si O O Si O Si Si O O Si O Si O O O O Si O O O O O Si O O Hf O O O O O O O O Hf Hf O Hf O O Hf O O O O O O O O O Hf Hf Hf Hf Hf Hf Hf O Hf O O O O O Hf Hf Hf Hf O O O Hf O O O Hf O O O Hf O O O O O Hf Hf O O O O Hf O Hf O O O O Sr In In Sr O Sr O O O O O O Sr In In O", "tags": "001010011000010001111111000001010000111000110110110101100110010001101110211221221112112121212112221212111221111211212211222211222212122112121221111111111111111111", "positions_angstrom": [[4.132, 8.754, 5.847], [2.688, 8.373, 5.145], [1.01, 9.028, 15.148], [7.721, 10.191, 6.208], [10.259, 9.209, 14.147], [3.812, 10.216, 6.455], [1.936, 1.716, 5.965], [4.715, 4.429, 10.538], [3.224, 10.296, 10.468], [5.612, 3.394, 6.559], [0.353, 2.418, 8.055], [10.269, 0.332, 6.561], [8.254, 7.881, 8.382], [9.509, 3.08, 10.189], [8.756, 3.938, 7.817], [3.432, 5.638, 8.265], [9.342, 2.672, 8.648], [4.757, 1.884, 10.124], [5.303, 8.632, 11.129], [6.742, 2.604, 13.665], [3.687, 8.783, 10.813], [6.993, 3.044, 10.484], [8.411, 4.104, 12.485], [1.58, 6.489, 10.14], [0.407, 1.832, 6.517], [3.043, 1.366, 8.235], [9.001, 9.326, 8.365], [4.945, 4.82, 6.135], [0.233, 7.231, 5.466], [4.686, 10.09, 13.379], [9.237, 6.753, 5.905], [3.588, 7.942, 9.452], [8.638, 3.799, 6.19], [2.546, 6.866, 8.89], [3.883, 5.871, 6.71], [1.753, 7.31, 5.992], [1.788, 6.754, 11.761], [8.221, -0.024, 11.96], [5.337, 10.095, 8.975], [9.83, 2.774, 5.69], [2.514, 5.866, 5.815], [5.71, 3.415, 8.163], [2.345, 5.488, 12.549], [3.863, 9.491, 14.632], [7.04, 8.724, 5.989], [7.566, 10.225, 13.412], [0.681, 9.656, 16.612], [8.46, 1.379, 8.171], [5.525, 3.278, 9.795], [8.746, 1.527, 12.035], [4.424, 7.41, 6.735], [9.713, 8.267, 12.919], [5.634, 8.903, 5.185], [7.144, 4.211, 13.61], [8.358, 2.966, 11.323], [9.16, 6.843, 7.528], [8.917, 5.226, 5.477], [4.072, 0.661, 9.378], [9.362, 9.336, 11.732], [3.354, 1.25, 6.666], [6.888, 8.104, 7.51], [0.377, 7.226, 12.411], [7.098, 3.296, 5.894], [4.581, 2.198, 6.155], [8.854, 0.055, 7.321], [4.177, 7.905, 14.892], [7.206, 10.403, 10.714], [1.863, 7.658, 7.612], [8.552, 7.334, 13.481], [7.412, 7.955, 9.808], [6.337, 9.248, 10.003], [8.114, 7.74, 5.242], [9.015, 1.472, 23.694], [7.103, 1.473, 17.96], [2.472, 4.932, 20.044], [6.206, 1.47, 23.745], [9.016, 4.974, 23.692], [7.831, 8.564, 20.086], [1.276, 3.221, 21.933], [3.772, 8.471, 23.696], [2.544, 8.469, 20.13], [10.102, 5.284, 19.067], [3.088, 6.569, 16.073], [10.31, 10.219, 23.321], [7.83, 4.95, 20.133], [2.923, 3.387, 15.575], [3.766, 1.477, 23.69], [7.731, 4.724, 14.998], [7.644, 1.472, 22.222], [5.094, 5.145, 19.627], [3.807, 6.72, 21.736], [2.277, 9.762, 14.486], [9.022, 8.473, 23.695], [3.513, 2.771, 13.694], [3.139, 9.731, 18.026], [3.763, 4.974, 23.696], [6.205, 4.97, 23.746], [3.801, 3.228, 21.736], [4.098, 3.412, 19.62], [5.06, 6.721, 23.321], [9.196, 10.034, 19.637], [2.395, 4.972, 22.22], [3.906, 6.666, 19.45], [8.626, 6.736, 19.418], [1.39, 8.762, 18.452], [6.526, 3.222, 21.932], [10.313, 6.721, 23.317], [7.717, 6.739, 17.733], [5.135, 8.196, 19.645], [3.135, 3.732, 17.845], [8.144, 1.478, 19.992], [9.052, 3.22, 21.738], [1.358, 4.703, 18.282], [9.068, 3.47, 19.537], [7.643, 4.972, 22.221], [4.182, 9.925, 19.749], [9.055, 10.22, 21.737], [0.957, 4.972, 23.743], [1.315, 7.457, 15.376], [0.252, 1.211, 17.22], [0.956, 1.47, 23.749], [6.212, 8.473, 23.747], [6.53, 10.22, 21.929], [5.056, 3.222, 23.319], [8.766, 0.206, 17.804], [8.11, 3.216, 17.864], [6.531, 6.723, 21.935], [5.063, 10.22, 23.32], [1.28, 10.222, 21.933], [3.806, 10.218, 21.738], [3.947, 5.083, 15.204], [9.056, 6.723, 21.735], [4.502, 10.311, 15.871], [2.399, 8.472, 22.222], [2.392, 1.472, 22.222], [3.364, 1.428, 19.786], [2.041, 1.698, 16.488], [1.282, 6.723, 21.927], [5.666, 0.12, 18.554], [10.306, 3.22, 23.322], [0.314, 2.876, 18.493], [7.648, 8.472, 22.223], [0.963, 8.47, 23.744], [4.545, 6.727, 17.437], [2.825, 8.032, 11.939], [10.113, 8.169, 19.122], [6.194, 7.677, 13.265], [4.073, 4.355, 12.49], [8.3, 1.301, 14.594], [9.93, 5.648, 14.784], [0.575, 0.074, 19.074], [6.226, 4.77, 17.151], [6.867, 1.042, 16.019], [5.944, 5.151, 13.06], [4.666, 2.572, 16.076], [5.57, 2.678, 18.567], [9.943, 1.828, 15.546], [1.448, 4.83, 16.196], [6.166, 8.554, 17.367], [3.887, 1.158, 17.439], [5.202, 1.392, 14.417], [2.078, 6.762, 18.042]]}, "run_times": ["melt and quench of 2 cells with the learned potential PET-MAD, 64 runs (162 atoms): 3,182 to 5,678 s each on 4 vCPUs (AMD EPYC, Intel Xeon).", "r²SCAN relaxation, 128 runs (162 atoms): 132 to 921 s each on 16 vCPUs (AMD EPYC, Intel Xeon).", "HSE06 single point, 4 runs (162 atoms): 503 to 770 s each on 16 vCPUs (AMD EPYC)."]}